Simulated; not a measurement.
{"formula": "MgTi2O4", "space_group": "I4_1/a", "property": "refractive index and optical absorption", "method": {"name": "r²SCAN+U by independent particles, moved to HSE06's gap, without excitons, local fields, phonons or spin–orbit coupling", "program": "dft", "known_error": "We have no test on magnets, and in our tests on 54 other crystals with direct gaps over 1.2 eV, it missed the refractive index measured below the gap by 3% on average."}, "notes": ["In a magnet one shift for all transitions is crude, and those within an ion's own shell, which colour many such crystals, are missing.", "HSE06 can hold up moments and open a false gap in a compound that is really a metal, as many with one d electron or a mixed valence are.", "The onsets share the error of HSE06's gap. In our tests on seven magnetic oxides of Ti or V, HSE06's gap was 0.9 to 2.2 eV wider than the measured one.", "The remaining notes are on the crystal's structure and ground state.", "r²SCAN+U can choose the wrong magnetic order, or give one to a crystal that really has none.", "A U can give moments to a compound with one d electron that really has none, as it does the metal SrVO₃, and VO₂, whose ions really pair.", "With a U, an order of the d orbitals can distort a crystal far more than it really does."], "caution": "Some of these results are doubtful; see the notes after them.", "structure": {"origin_choice": 2, "cell": {"a": 6.038, "c": 8.625}, "sites": [["Mg", "4a", 0, 0.25, 0.125], ["Ti", "8d", 0, 0, 0.5], ["O", "16f", 0.0116, 0.0211, 0.7442]], "relaxed_in": "r²SCAN+U (U = 1.4 eV on Ti)", "starting_structure": "a calculated one from the Materials Project"}, "values": {"refractive_index_at_long_wavelengths": 2.09, "electronic_permittivity": 4.36, "refractive_index_at_589_nm": 2.28, "refractive_index_at_589_nm_by_polarisation": {"across c": 2.25, "along c": 2.33}, "birefringence_at_long_wavelengths": 0.015, "birefringence_at_589_nm": 0.081, "abbe_number": null, "onset_of_direct_absorption_at_1_per_μm_eV": 2.47, "onset_above_band_gap_eV": 0.71, "onset_of_direct_absorption_at_10_per_μm_eV": 2.65, "direct_absorption_at_589_nm_per_μm": 0.74, "efficiency_of_an_ideal_solar_cell_0.5_μm_thick_by_direct_absorption_percent": 14.6}, "ground_state": {"method": "r²SCAN+U", "program": "dft", "energy_above_hull_meV_per_atom": 0, "magnetic_order": "antiferromagnetic"}, "notes_on_the_results": {"notes": ["Every transition is moved up by 0.80 eV, which makes the least direct gap 1.78 eV, as in HSE06. That is also its band gap, to within 0.02 eV.", "The transition across r²SCAN+U's least direct gap is forbidden or nearly so: its Kane energy 2|p|²/m is under 0.01 eV. No transition at that point up to 3.0 eV higher has a mean Kane energy of 1 eV.", "Direct absorption that is under 1 per μm, but can still matter in a thick piece, begins at the least direct gap of 1.78 eV.", "Some polarisation reaches 1 per μm at 2.02 eV, and at 2.49 eV all of them do, a spread of 0.46 eV. By axis, it is first reached at 2.45 eV across c and 2.02 eV along c.", "Up to 9 eV, the mean ε₂, smoothed, has peaks of 4.6 at 2.9 eV, 1.8 at 3.5 eV, 0.41 at 4.9 eV and 2.6 at 6.3 eV.", "Light of 589 nm lies above the direct gap, so the index there is the real part of a complex one, which we haven't tested and which can change fast with the wavelength. The mean index rises by 0.3890 from 656 to 486 nm, for an Abbe number of 3.3, which doesn't count, since the crystal absorbs at or near those wavelengths.", "Sunlight (AM1.5G) offers 20.7 mA/cm² above the band gap of 1.76 eV, of which a film 500 nm thick on a mirror, with no reflection at its front, absorbs 11.0. With only the radiative loss of a perfect absorber with that gap, a film's efficiency would be 14.6%.", "The remaining notes are on the crystal's structure and ground state.", "The crystal's relaxation began in space group Fd-3m with 14 atoms in the primitive cell, and didn't keep that symmetry."]}, "run_times": {"this_property": ["HSE06 single point with band energies (28 atoms, 32 k-points, bands at 3 k-points, spin-polarised): 13 min on 16 vCPUs (AMD EPYC).", "r²SCAN+U single point with independent-particle optics, 2 runs (28 atoms, 108 k-points, spin-polarised): 40 s (1 k-point for the optics, 75 empty bands) and 8.9 min (113 empty bands) on 16 vCPUs (AMD EPYC).", "Together these used 6.1 vCPU-hours."]}}